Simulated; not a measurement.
{"formula": "SrCoTeO6", "space_group": "C2", "property": "band gap and magnetic moments under pressure", "method": {"name": "r²SCAN+U (U = 2.3 eV on Co), from cells of slightly less and more volume with the shape and atoms relaxed, at 0 K", "program": "dft", "known_error": "In our tests of r²SCAN on nine mostly stiff crystals without moments, the gap's dE/d ln V was on average 1.0 eV from the measured one and its dE/dP 7 meV per GPa, though a soft crystal's error per GPa can be many times that, and those tests say nothing of a magnet's slopes."}, "notes": ["The slopes leave out spin–orbit coupling, which can change them.", "The remaining notes are on the crystal's structure and ground state.", "The crystal's structure is within 0.1 Å of space group P312.", "In our tests on oxides, the gap in r²SCAN with a U missed measured ones by 0.5 eV on average, and was about as often too wide as too narrow.", "r²SCAN+U can choose the wrong magnetic order, or give one to a crystal that really has none.", "With a U, an order of the d orbitals can distort a crystal far more than it really does."], "caution": "Some of these results are doubtful; see the notes after them.", "values": {"gap_slope_with_pressure_meV_per_GPa": -9.3, "gap_slope_with_log_volume_eV": 0.95, "least_direct_gap_slope_with_log_volume_eV": 0.95, "log_moment_slope_with_log_volume": 0.76, "hydrostatic_bulk_modulus_GPa": 102}, "structure": {"cell": {"a": 5.056, "b": 8.673, "c": 5.443, "beta": 90.57}, "sites": [["Sr", "2a", 0, 0, 0], ["Co", "2b", 0, 0.6701, 0.5], ["Te", "2b", 0, 0.3322, 0.5], ["O", "4c", 0.1192, 0.5028, 0.6969], ["O", "4c", 0.1841, 0.8059, 0.697], ["O", "4c", 0.1941, 0.1877, 0.6987]], "relaxed_in": "r²SCAN+U (U = 2.3 eV on Co)", "starting_structure": "a calculated one from the Alexandria database"}, "ground_state": {"method": "r²SCAN+U", "program": "dft", "energy_above_hull_meV_per_atom": 2, "band_gap_eV": 1.86, "band_gap_with_spin_orbit_eV": 1.85, "magnetic_order": "antiferromagnetic", "kind_of_order_is_decided_in_this_method": false}, "notes_on_the_results": {"notes": ["With 2% less and more volume (steps of 0.02 in ln V), and the shape and atoms relaxed, in the same magnetic order, the pressure changes by +2.15 and −1.95 GPa, which is a bulk modulus of 102 GPa. Each 1% of volume changes a by 0.19%, b by 0.20% and c by 0.61%, and the angles too.", "The r²SCAN+U gap changes by −19 meV when squeezed and by +19 meV when stretched, so dE/d ln V is 0.95 eV and dE/dP is −9.3 meV per GPa.", "The gap stays direct, so the least direct gap has nearly the same slope.", "The integral of the spin density's size, which is 0.15 μB per atom, changes by −1.45% when squeezed and by +1.58% when stretched, so d ln m/d ln V is 0.76.", "A slope of under 1 eV in the volume is within the method's error, so even its sign is unsure.", "The remaining notes are on the crystal's structure and ground state.", "The crystal's relaxation began in space group P312 with 9 atoms in the primitive cell, and didn't keep that symmetry.", "The magnetic order is undecided, since the lowest states are too close to rank with confidence.", "The gap depends on the order: in r²SCAN+U and on the same k-points, another state, with a net moment of 1.0 μB per formula unit, has a gap that is 0.08 eV narrower."]}, "run_times": {"this_property": ["r²SCAN+U relaxation in a fixed cell, 7 runs (18 atoms, 168 k-points, spin-polarised): from 33 s (2 steps) to 76 s (7 steps) on 16 vCPUs (AMD EPYC), summing to 6.8 min.", "r²SCAN+U single point with band energies, 3 runs (18 atoms, 168 k-points, spin-polarised): from 30 s (bands at 40 k-points) to 54 s (bands at 59 k-points) on 16 vCPUs (AMD EPYC), summing to 2.0 min.", "Together these used 2.3 vCPU-hours."]}}